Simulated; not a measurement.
{"film": "amorphous In–Ga oxide (In:Ga = 2:1)", "defect": "one H in an oxygen vacancy", "method": "Plane-wave PAW DFT in VASP 6.6.1, with the potentials In_d, Ga_d_GW, Zn, O and H, at 450 eV, in a periodic amorphous cell of about 72 metal atoms, made self-consistent at the one k-point (¼, ¼, ¼). Each run begins with a rough one in PBEsol, which in a charged cell gives a BRMIX warning, as it starts from neutral atoms. Every run is a single point at a structure that r²SCAN relaxed in our DFT code, in a cell that a learned potential had quenched. A defect's structure is a minimum from a search about one site. It needn't be the lowest there, nor its charge the stable one. The cell has one defect for about 100 O, and a uniform background cancels any charge. Its O are matched to the perfect film's by the least movement, which also names any vacant site, and a distance from the defect is from the nearest of that site and its H. r²SCAN and LAK are meta-GGAs, and HSE06 is a screened hybrid. A quadrupole coupling, as NMR sees it, is C_Q = eQV_zz/h, where V_zz is the largest principal value in size of the electric field gradient at the nucleus, with the atoms at rest and no spin. η is that tensor's asymmetry, from 0 to 1, and near 1 the sign of C_Q means little. Q is 2.85783 for ²H, −25.58 for ¹⁷O, 772 for ¹¹⁵In, 107 for ⁷¹Ga and 122 for ⁶⁷Zn, in mb (Pyykkö, Mol. Phys. 116, 1328, 2018), the last good to 8%. The cores are frozen, so their polarisation is left out. The atoms described are any H, any hydroxyl's O, the nearest metal to any H on metal and, where electrons are trapped, the nearby metal or pair of metals whose spheres gain most s electrons in r²SCAN. Beside an H, those must also match the metals that hold the electrons in our DFT code. If that leaves no O or no metal, the most changed one is added, which is that within 4 Å whose 1s level the defect moves most, up or down. In, Ga and Zn count as bonded to O within 2.65, 2.35 and 2.5 Å, and to H within 2.45, 2.2 and 2.25, and H to O within 1.3.", "film's_making": "The film is modelled by 8 cubic, periodic and stoichiometric cells of 180 atoms, with no surface and no hydrogen of their own. A learned potential cooled each from a melt, at 10 K/ps from 1,900 to 700 K, at no pressure. r²SCAN relaxed the cells to zero pressure, though a cube keeps a shear stress of about 1 GPa, and aged them: it put a vacancy (neutral, and +2) or a proton at each O, or a hydride beside each metal atom, relaxed, undid that and relaxed again, and kept any form that was over 0.04 eV lower with no O–O or metal–metal bond. A wider search can still find lower ones. A sputtered or ALD film isn't made so, and its structure may differ.", "known_errors": "Against PySCF's r²SCAN with all electrons in 11 small molecules, the gradients at In, Ga and Zn were on average 10 to 12% too small with the usual potentials, and 2 to 4% with semicore ones, which free the next s and p shells. With either they were about 4% too small at O, and 3% too large at H. In four cells of amorphous InGaZnO₄, semicore potentials raised In's by 10%, Ga's by 9% and Zn's by 4%. No value here is corrected for that. In five defects' cells with the usual potentials, a cutoff of 600 eV or four k-points moved an element's in r²SCAN by under 1% on average. No larger cell was tried, and no second code has repeated a film.", "lab_check": "Against seven measured couplings of Zn, Ga and O in crystalline oxides and hydroxides, r²SCAN's median miss was 20%, which misses our bar of 15%, LAK's 20% and HSE06's 18%. r²SCAN's were 20 to 26% too small at three Ga, 43% at the one Zn, and up to 17% too large at three O. With semicore potentials, which we tried afterwards, its median miss was 18%. We found none at In or H, or in a film.", "series": "Quadrupole couplings: single H atoms in oxygen vacancies in amorphous In–Ga oxide (In:Ga = 2:1)", "cell": {"name": "cell 4, site 80", "atoms_with_no_defect": "In48 Ga24 O108", "side_Å": 13.19, "film's_density_g/cm³": 6.44}, "charge": "−1", "hydrogen_is": "H on metal", "metals_about_the_vacant_site_in_the_perfect_film": "In2Ga", "atoms_within_4_Å_of_the_defect_or_described_below,_by_their_numbers_in_this_cell,_xyz_in_Å": "the vacant site: -0.05 -0.09 -0.12; H 179: 0.00 0.00 0.00; In 17: 1.64 -0.87 0.05; In 33: -1.63 0.27 0.99; Ga 65: 0.17 -0.90 -2.74; O 83: 0.62 -2.74 0.36; O 143: -2.66 -1.15 -0.12; O 107: 2.18 0.57 1.70; O 101: -1.90 2.12 -0.03; O 121: -0.66 0.96 2.76; O 81: 1.54 -1.87 -1.97; O 112: 3.02 0.28 -1.05; O 129: 0.43 0.96 -3.16; O 78: -1.26 -1.94 2.37; O 160: 1.53 2.92 0.51; In 23: -2.36 -1.36 -2.24; In 14: -1.80 -2.95 0.48; In 18: 0.92 2.31 2.36; In 7: 3.32 1.88 0.21; O 165: -2.59 0.71 -2.96", "about_this_form": ["A wider search in r²SCAN has since found a lower form at this site and charge.", "In r²SCAN this form's highest filled level lies over the conduction edge or within 0.3 eV of it, so in a larger cell the band may take its electrons.", "Its H is bonded as at charge +1, and metals nearby trap the two further electrons. Except in Ga-rich films with no In, such forms nearly always lie over their site's form at +1 in HSE06, even with the Fermi level at the conduction edge.", "The film doesn't go back once this defect is undone, so its changes include a lasting rearrangement."], "nuclei": [{"nucleus": "²H of atom 179", "is": "an H on metal", "neighbours_(and_how_many_O_each_metal_has)": "In at 1.85 Å (5 O), In at 1.92 Å (5 O); nearest O at 2.82 and 2.83 Å", "C_Q_MHz": {"r²SCAN": 0.067, "LAK": 0.069, "HSE06": 0.069}, "η": {"r²SCAN": 0.12, "LAK": 0.11, "HSE06": 0.12}}, {"nucleus": "¹⁷O of atom 101", "is": "the most changed O within 4 Å", "neighbours_(and_how_many_O_each_metal_has)": "In at 2.08 Å (6 O), In at 2.11 Å (6 O), In at 2.13 Å (5 O)", "from_the_defect_Å": 2.84, "in_the_perfect_film": "Ga at 1.92 Å (4 O), In at 2.15 Å (6 O), In at 2.21 Å (6 O), In at 2.46 Å (6 O)", "moved_from_there_Å": 0.39, "in_the_perfect_film_in_r²SCAN": {"C_Q_MHz": -2.05, "η": 0.54}, "C_Q_MHz": {"r²SCAN": 5.06, "LAK": 4.63, "HSE06": 5.31}, "η": {"r²SCAN": 0.34, "LAK": 0.34, "HSE06": 0.36}}, {"nucleus": "¹¹⁵In of atom 17", "is": "the nearest metal to an H on metal", "neighbours": "O at 2.11, 2.15, 2.21, 2.26 and 2.26 Å; H at 1.85 Å; nearest metal Ga at 3.01 Å", "from_the_defect_Å": 1.85, "in_the_perfect_film": "O at 2.07, 2.15, 2.20, 2.21, 2.26 and 2.35 Å; nearest metal Ga at 2.99 Å", "moved_from_there_Å": 0.54, "in_the_perfect_film_in_r²SCAN": {"C_Q_MHz": 228, "η": 0.42}, "C_Q_MHz": {"r²SCAN": 227, "LAK": 225, "HSE06": 236}, "η": {"r²SCAN": 0.44, "LAK": 0.44, "HSE06": 0.45}}, {"nucleus": "⁷¹Ga of atom 65", "is": "a metal with a share of the trapped electrons", "neighbours": "O at 1.86, 1.91 and 1.98 Å; nearest metal In at 2.62 Å", "from_the_defect_Å": 2.75, "in_the_perfect_film": "O at 1.82, 1.85, 1.91 and 1.92 Å; nearest metal In at 3.16 Å", "moved_from_there_Å": 2.92, "s_electrons_gained_in_r²SCAN": 0.16, "in_the_perfect_film_in_r²SCAN": {"C_Q_MHz": -17.8, "η": 0.66}, "C_Q_MHz": {"r²SCAN": 29.9, "LAK": 31.1, "HSE06": 30.8}, "η": {"r²SCAN": 0.59, "LAK": 0.65, "HSE06": 0.62}}, {"nucleus": "¹¹⁵In of atom 23", "is": "a metal with a share of the trapped electrons", "neighbours": "O at 2.09, 2.15, 2.21 and 2.22 Å; nearest metal Ga at 2.62 Å", "from_the_defect_Å": 3.38, "in_the_perfect_film": "O at 2.05, 2.06, 2.15, 2.18 and 2.34 Å; nearest metal Ga at 3.07 Å", "moved_from_there_Å": 0.72, "s_electrons_gained_in_r²SCAN": 0.06, "in_the_perfect_film_in_r²SCAN": {"C_Q_MHz": -339, "η": 0.88}, "C_Q_MHz": {"r²SCAN": 218, "LAK": 221, "HSE06": 232}, "η": {"r²SCAN": 0.93, "LAK": 0.98, "HSE06": 0.95}}], "other_atoms_within_4_Å": {"columns": "the atom (and its neighbours), its distance from the defect in Å, C_Q in MHz in the perfect film in r²SCAN, the same here in r²SCAN, LAK and HSE06, and η here in r²SCAN", "rows": ["In 33 (5 O and 1 H, was 6 O) 1.92 258 -176 -174 -189 0.83", "O 83 (In3Ga) 2.77 1.99 1.74 1.61 1.83 0.79", "O 143 (In3) 2.82 2.11 2.90 2.61 3.11 0.25", "O 107 (In3Ga) 2.82 -3.22 2.82 2.64 2.94 0.14", "O 121 (In3) 2.99 2.26 2.18 2.02 2.26 0.79", "O 81 (In2Ga) 3.02 4.81 3.28 3.12 3.42 0.85", "O 112 (In3) 3.21 2.62 3.06 2.83 3.19 0.78", "O 129 (In2Ga) 3.25 -6.05 4.71 4.36 4.83 0.40", "O 78 (In3Ga, was In2Ga) 3.31 -5.05 -4.50 -4.23 -4.69 0.71", "O 160 (In3, was In3Ga) 3.33 -2.27 4.96 4.49 5.25 0.81", "In 14 (6 O) 3.40 308 -302 -299 -317 0.98", "In 18 (5 O) 3.43 -190 -270 -266 -287 0.35", "In 7 (5 O) 3.82 278 -237 -234 -249 0.98", "O 165 (In4) 3.89 2.65 -1.93 -1.90 -2.04 0.33"]}, "run_times": ["r²SCAN ground state, with core levels and field gradients, in VASP, 2 runs (180 atoms): 684 to 1,107 s each on 16 vCPUs (AMD EPYC).", "LAK ground state, with core levels and field gradients, in VASP (180 atoms): 1,147 s on 16 vCPUs (AMD EPYC).", "HSE06 ground state, with core levels and field gradients, in VASP (180 atoms): 3,481 s on 16 vCPUs (Intel Xeon)."]}